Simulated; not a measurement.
{"formula": "Ba5Mg", "space_group": "Cmmm", "property": "orbital make-up of the electronic states", "method": {"name": "r²SCAN, with Löwdin's projections of the states", "program": "our DFT code", "known_error": "In our tests on 61 crystals, our DFT code and VASP agreed within 0.05 eV on a centre and 1 point on a share nine times in ten, but another choice of orbitals often changes a share by 10 to 60% of itself, and typically moves a centre by 0.1 eV, or by 0.3 for an early metal's d and 0.7 for a metal's p."}, "notes": ["Our DFT code projects the states on free atoms' orbitals, made orthogonal by Löwdin's method, and our own script averages over energy, so counts and shares are approximate."], "caution": "Some of these results are doubtful; see the notes after them.", "values": {"filled_shells": null, "shares_at_the_fermi_level_percent": null}, "structure": {"cell": {"a": 6.287, "b": 16.618, "c": 6.386}, "sites": [["Ba", "2a", 0, 0, 0], ["Ba", "4i", 0, 0.3457, 0], ["Ba", "4j", 0, 0.147, 0.5], ["Mg", "2c", 0.5, 0, 0.5]], "relaxed_in": "r²SCAN", "starting_structure": "a calculated one from the Alexandria database"}, "ground_state": {"method": "r²SCAN", "program": "our DFT code", "energy_above_hull_meV_per_atom": 67, "magnetic_order": "ferrimagnetic", "kind_of_order_is_decided_in_this_method": false}, "notes_on_the_results": {"notes": ["A run for this analysis departs from the ground state's: a moment differs by 0.30 μB. So one of the two isn't converged, or they are in different states. For that reason its figures, which follow, don't count as the crystal's values. Filled states per atom, of the shells that this analysis covers, with their centre, and in brackets their mean energies around the 10% and the 90% mark: Ba 5p, 6.0 electrons at −14.67 eV (−14.96 to −14.45). Energies are from the Fermi level, and states are counted down to −17 eV. A shell may have gaps between its marks, and a little weight in a distant band can pull either one far out.", "A run for this analysis departs from the ground state's: a moment differs by 0.30 μB. So one of the two isn't converged, or they are in different states. For that reason its figures, which follow, don't count as the crystal's values. States at the Fermi level, per eV and per atom of each element: Ba 5d 1.017. So the states there are 78% Ba 5d and 22% in other orbitals. The d shell of Ba is wide enough to take in part of its neighbours' states, so its share can be too high. All the states, of both spins, per eV and atom: 1.083 at the Fermi level. Below it they average 1.239 over 0.3 eV and 1.005 over 1.5 eV, and above it 1.185 and 1.782. Within 1.5 eV of the Fermi level, and averaged over about 0.1 eV, that density is highest (2.26) at +0.85 eV. It is lowest (0.32) at −1.25 eV.", "The remaining notes are on the crystal's structure and ground state.", "Another structure of this formula, one from Alexandria in space group P4/mmm, lies 58 meV per atom below the crystal.", "The magnetic order is undecided, since a rougher run with opposed spins, which are slight within the atomic spheres, ended near or below parallel spins and wasn't followed up. DFT often gives a metal weak moments that the real one lacks, so this one's may not be real."]}, "run_times": {"this_property": ["Our DFT code, r²SCAN single point with density of states, 8 runs (6 atoms, 11×11×11 k-mesh for the density of states, spin-polarised): from 91 s (6×6×6 k-mesh) to 3.8 min (9×9×9 k-mesh) on 16 vCPUs (Intel Xeon), summing to 20 min.", "Of these, the runs added for the analysis of the shells (methods run: r²SCAN) used 2.6 vCPU-hours.", "Of these, the runs added for the analysis of the Fermi level (methods run: r²SCAN) used 2.8 vCPU-hours.", "A calculation may also rest on runs that weren't added for it."]}}